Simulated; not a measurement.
{"formula": "Sc3Co2In", "space_group": "P4/mmm", "property": "electric field gradients and quadrupole couplings", "method": {"name": "r²SCAN", "program": "dft", "known_error": "In our tests on 74 crystals, none a known magnet or with a U, 83 quadrupole couplings lay typically 10% from the measured ones, but small ones can be far off, and in four salts with nearly degenerate d orbitals Fe's Mössbauer splittings were mostly 1.6 to 3 times too large."}, "notes": ["The gradients are for atoms at rest. Vzz is the tensor's principal value of largest size. A coupling is the size of eQVzz/h, for the isotope's tabulated quadrupole moment Q (Stone, IAEA, INDC(NDS)-0833, 2021). A site's number counts its element's sites in the structure's order.", "Spin–orbit coupling is left out, which can move the gradients at and beside In. In our tests it moved some heavy elements' by next to nothing, and Bi's in Bi₂Se₃ by over half.", "The gradients are those of the magnetic state, whose order, uneven filling of the orbitals or slight distortion can give a site a gradient or an asymmetry that the structure's symmetry forbids. Where it makes a site's atoms differ, the largest is given. An NQR line leaves out the hyperfine field of that order, which would split it.", "The remaining notes are on the crystal's structure and ground state.", "r²SCAN can give a metal moments that are too large, or that the real one lacks, and can choose the wrong order."], "caution": "Some of these results are doubtful; see the notes after them.", "structure": {"cell": {"a": 3.228, "c": 10.332}, "sites": [["Sc", "1a", 0, 0, 0], ["Sc", "2g", 0, 0, 0.2959], ["Co", "2h", 0.5, 0.5, 0.1569], ["In", "1d", 0.5, 0.5, 0.5]], "relaxed_in": "r²SCAN", "starting_structure": "a calculated one from the Open Quantum Materials Database"}, "values": {"sites": {"Sc1": {"Vzz_1e21_V_per_m2": -0.64, "asymmetry": 0.0, "isotope": "45Sc", "quadrupole_coupling_size_MHz": 3.38, "highest_NQR_line_MHz": 0.724}, "Sc2": {"Vzz_1e21_V_per_m2": 1.25, "asymmetry": 0.0, "isotope": "45Sc", "quadrupole_coupling_size_MHz": 6.67, "highest_NQR_line_MHz": 1.43}, "Co": {"Vzz_1e21_V_per_m2": 1.92, "asymmetry": 0.0, "isotope": "59Co", "quadrupole_coupling_size_MHz": 19.5, "highest_NQR_line_MHz": 4.19}, "In": {"Vzz_1e21_V_per_m2": -7.7, "asymmetry": 0.0, "Vzz_axis": "along c", "isotope": "115In", "quadrupole_coupling_size_MHz": 144, "highest_NQR_line_MHz": 24.0}}}, "ground_state": {"method": "r²SCAN", "program": "dft", "energy_above_hull_meV_per_atom": 0, "magnetic_order": "ferromagnetic"}, "notes_on_the_results": {"notes": ["By Löwdin's projections, In's p orbital along the axis of Vzz holds 1.04 electrons, and the two across it 0.80 each on average. These counts move charge from anions to cations, so they compare only between sites with like neighbours, and to about 0.03 electron. In our tests such counts followed large changes of a gradient, but not always those of about 10%.", "At Sc1, Sc2 and Co, a coarser mesh of k-points may change the gradient by up to a quarter, or by 0.04 × 10²¹ V/m² where it is small."]}, "run_times": {"this_property": ["r²SCAN single point with electric field gradients, 2 runs (6 atoms, spin-polarised): 26 s (1,800 k-points) and 45 s (3,610 k-points) on 16 vCPUs (AMD EPYC).", "r²SCAN single point (6 atoms, 968 k-points, spin-polarised): 46 s on 4 vCPUs (AMD EPYC).", "Together these used 22 vCPU-minutes."]}}